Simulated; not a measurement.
{"formula": "Bi3InSe6", "space_group": "P2_1/m", "property": "band gap", "method": {"name": "HSE06, without phonons or spin–orbit coupling, but for the values that name the coupling", "program": "dft", "known_error": "In our tests on 56 compounds of Tl, Pb or Bi, HSE06 without spin–orbit coupling missed the measured gap by 0.5 eV on average, and was usually too wide."}, "notes": ["HSE06's band edges were sought on its k-mesh, at points where the ground state's bands lie at or near their edges, and where its own levels pointed to a narrower gap. So a place that symmetry doesn't fix is usually taken from those bands, and is only rough.", "The change that spin–orbit coupling makes to the gap is from HSE06 made self-consistent with it.", "In our tests on 16 gaps under 4 eV, HSE06 with the coupling was 0.2 eV narrower than measured on average, and it can be 1 eV narrower in an ionic crystal.", "Coordinates of k are in the reciprocal axes of the conventional cell.", "The remaining notes are on the crystal's structure and ground state.", "The ground state's band edges weren't searched for again with spin–orbit coupling, so its gap with that may be too wide. The ground state's two gaps alone don't show whether spin–orbit coupling has inverted the bands."], "caution": "The crystal's structure or ground state is in some doubt; see the notes after the results.", "structure": {"cell": {"a": 9.526, "b": 4.068, "c": 14.692, "beta": 92.08}, "sites": [["Bi", "2e", 0.0121, 0.25, 0.1453], ["Bi", "2e", 0.4425, 0.25, 0.7183], ["Bi", "2e", 0.8512, 0.25, 0.4372], ["In", "2e", 0.6573, 0.25, 0.9527], ["Se", "2e", 0.1503, 0.25, 0.4277], ["Se", "2e", 0.1596, 0.25, 0.9821], ["Se", "2e", 0.1561, 0.25, 0.7193], ["Se", "2e", 0.5202, 0.25, 0.1099], ["Se", "2e", 0.5337, 0.25, 0.4074], ["Se", "2e", 0.7989, 0.25, 0.7959]], "relaxed_in": "r²SCAN+rVV10", "starting_structure": "a calculated one from the Alexandria database"}, "values": {"band_gap_eV": 1.19, "gap_type": "indirect", "valence_top_at": "near k = (0.4, 0, 0)", "conduction_bottom_at": "Γ", "least_direct_gap_eV": 1.26, "least_direct_gap_at": "Γ", "band_gap_with_spin_orbit_eV": 0.75, "least_direct_gap_with_spin_orbit_eV": 0.84}, "measured": ["Measured on Bi1.5In0.5Se3 (alloy, R-3m): band gap 0.6 eV (film, optical)."], "ground_state": {"method": "r²SCAN+rVV10", "program": "dft", "energy_above_hull_meV_per_atom": 17, "band_gap_eV": 0.91, "band_gap_with_spin_orbit_eV": 0.54, "magnetic_order": "none"}, "notes_on_the_results": {"notes": ["At their nearest, the two edges' k-points lie 0.26 Å⁻¹ apart.", "The remaining notes are on the crystal's structure and ground state.", "The crystal's relaxation moved far from the starting structure.", "Another structure of this formula, one from the Materials Project in space group R3m, lies 12 meV per atom below the crystal."]}, "run_times": {"this_property": ["HSE06 single point with band energies, 2 runs (20 atoms): 38 s (18 k-points, bands at 7 k-points) and 52 s (30 k-points, bands at 8 k-points) on 32 vCPUs (AMD EPYC).", "HSE06 single point with band energies (20 atoms, 8 k-points, bands at 6 k-points): 36 s on 16 vCPUs (AMD EPYC).", "HSE06+SOC single point with band energies (20 atoms, 18 k-points, bands at 1 k-point): 2.9 min on 32 vCPUs (AMD EPYC).", "Together these used 2.5 vCPU-hours."]}}